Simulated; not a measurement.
{"formula": "K3CaV2O8", "space_group": "C2/m", "property": "effective masses", "method": {"name": "r²SCAN without spin–orbit coupling or phonons, as the bare bands' conductivity masses, averaged over each edge's carriers at 300 K", "program": "The DFT code and BoltzTraP2 26.3.1"}, "notes": ["A carrier's mass is the harmonic mean over directions.", "The distance to the next band is the least at one k-point, among the states within 0.1 eV of the edge.", "The moments are held in their order, which a real crystal may have lost at 300 K. Another order, even of nearly the same energy, can halve or double a heavy mass.", "Values are capped at 50 mₑ. A heavier mass is only rough, and the interpolation's noise can make it far too light.", "The remaining notes are on the crystal's structure and ground state.", "Where the moments lie on non-metals, the gap in r²SCAN can be far narrower than a hybrid functional's.", "r²SCAN can choose the wrong magnetic order, or give one to a crystal that really has none."], "caution": "Some of these results are doubtful; see the notes after them.", "values": {"electron_mass_mₑ": 27, "electron_masses_by_direction_mₑ": {"at 16° from [101]": 17, "along b": 27, "along [10−1]": "over 50"}, "electron_density_of_states_mass_mₑ": 9.8, "effective_density_of_conduction_states_at_300_K_per_cm3": 7.7e+20, "distance_to_the_next_conduction_band_of_its_spin_eV": 2.66, "hole_mass_mₑ": 5.2, "hole_masses_by_direction_mₑ": {"along b": 3.0, "at 15° from a": 5.3, "at 15° from the normal to the ab plane": 21}, "hole_density_of_states_mass_mₑ": 7.9, "effective_density_of_valence_states_at_300_K_per_cm3": 5.5e+20, "distance_to_the_next_valence_band_of_its_spin_eV": 0.0}, "structure": {"cell": {"a": 10.201, "b": 5.901, "c": 7.507, "beta": 96.76}, "sites": [["K", "2a", 0, 0, 0], ["K", "4i", 0.3298, 0, 0.3258], ["Ca", "2c", 0, 0, 0.5], ["V", "4i", 0.3466, 0, 0.7687], ["O", "4i", 0.1796, 0, 0.7277], ["O", "4i", 0.3901, 0, 0.0008], ["O", "8j", 0.0951, 0.2653, 0.3283]], "relaxed_in": "r²SCAN", "starting_structure": "a calculated one from the Alexandria database"}, "ground_state": {"method": "r²SCAN", "program": "dft", "energy_above_hull_meV_per_atom": 50, "magnetic_order": "antiferromagnetic", "kind_of_order_is_decided_in_this_method": false}, "notes_on_the_results": {"notes": ["Electrons: 16.9 mₑ at 16° from [101], 27.1 along b and 71 along [10−1], with a harmonic mean of 27.2. Their density-of-states mass, with all bands and valleys, is 9.78 mₑ. At the edge's own wavevector, the next band of its spin lies 2.82 eV higher. Among the states within 0.1 eV of the edge, that vertical distance falls to about 2.66 eV.", "HSE06 puts a band edge in another valley, so the masses may differ from these.", "The gap of these bands, 1.45 eV, is well under HSE06's, 2.57, so their edges may be other states than the real ones, or have other shapes.", "The magnetic cell is twice as large as the crystal's primitive cell. That folds the bands, so the next band can be the same one, brought from another wavevector.", "The remaining notes are on the crystal's structure and ground state.", "The crystal's relaxation began in space group P-3m1 with 14 atoms in the primitive cell, and didn't keep that symmetry.", "The magnetic order is undecided, since the lowest states are too close to rank with confidence.", "The gap depends on the order: in r²SCAN and on the same k-points, another state, with a net moment of 1.0 μB per formula unit, has a gap that is 0.18 eV narrower.", "Against the structure on which the magnetic orders were first compared, the lowest one's relaxation strains the crystal by up to 7.1% and shifts atoms by up to 0.59 Å."], "on_the_method": {"known_error": "We have no test on magnets or on bands as narrow as its electrons' and holes', whose masses depend strongly on the functional, and whose real carriers often hop as small polarons."}}, "run_times": {"this_property": ["r²SCAN single point with band energies, 6 runs (28 atoms, 144 k-points, spin-polarised): from 15 s (bands at 1 k-point) to 3.8 min (bands at 320 k-points) on 16 vCPUs, summing to 12 min.", "BoltzTraP2, band interpolation and Boltzmann transport (28 atoms, 22 bands, 329 irreducible k-points): 10 s on 4 vCPUs (AMD EPYC).", "Together these used 3.1 vCPU-hours."]}}